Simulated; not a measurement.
{"formula": "ZrZnGaAl", "space_group": "Pmmm", "property": "relaxed structure and formation energy", "method": {"name": "r²SCAN", "program": "dft", "known_error": "On alloys and other crystals with few anions or none in our tests, it missed measured formation enthalpies by 0.05 eV per atom and volumes by 1.5% on average. Its competing phases and elements may have used one too. Put on one zero, their energies agreed within 0.13 meV per atom in nine of ten, but about one magnetic run in fifty ended in another state."}, "notes": ["A learned potential took the relaxation's first steps, and DFT finished it. No distortion of lower symmetry was looked for, except any that an order of spins or orbitals brings, so the crystal may be unstable against one.", "The hull is built from a list of measured and predicted phases of these elements, in the same method. Most of those were relaxed by a learned potential and then loosely by DFT, which in a few left the potential's cell as it was.", "In our tests the cohesive energies of 22 transition metals missed by 0.4 eV per atom on average, and a compound carries its elements' errors in proportion.", "The states at the Fermi level are averaged over about 0.1 eV.", "Our list of phases has no other structure of this formula, so none was compared."], "structure": {"cell": {"a": 4.013, "b": 4.044, "c": 4.08}, "sites": [["Zr", "1a", 0, 0, 0], ["Zn", "1g", 0, 0.5, 0.5], ["Ga", "1f", 0.5, 0.5, 0], ["Al", "1d", 0.5, 0, 0.5]], "relaxed_in": "r²SCAN", "before_relaxation": {"source": "a calculated one from the Alexandria database", "space_group": "Pmmm", "cell": {"a": 4.02, "b": 4.083, "c": 4.124}, "sites": [["Zr", "1a", 0, 0, 0], ["Zn", "1g", 0, 0.5, 0.5], ["Ga", "1f", 0.5, 0.5, 0], ["Al", "1d", 0.5, 0, 0.5]]}}, "values": {"formation_energy_eV_per_atom": -0.524, "energy_above_hull_meV_per_atom": 0, "cohesive_energy_eV_per_atom": 3.92, "band_gap_eV": 0.0, "states_at_fermi_level_per_eV_per_atom": 0.22, "unenhanced_sommerfeld_coefficient_mJ_per_K2_per_mol_of_atoms": 0.52, "density_g_per_cm3": 6.35, "volume_Å3_per_atom": 16.56, "magnetic_order": "none", "dimensions_of_bonding": 3, "is_polar": false, "nearest_neighbours_Å": {"Zn–Al": 2.85, "Zr–Ga": 2.85}, "neighbours": {"Zr": "4 Ga at 2.85 Å, 4 Al at 2.86 Å and 4 Zn at 2.87 Å [cuboctahedron]", "Zn": "4 Al at 2.85 Å, 4 Ga at 2.86 Å and 4 Zr at 2.87 Å [cuboctahedron]", "Ga": "4 Zr at 2.85 Å, 4 Zn at 2.86 Å and 4 Al at 2.87 Å [cuboctahedron]", "Al": "4 Zn at 2.85 Å, 4 Zr at 2.86 Å and 4 Ga at 2.87 Å [cuboctahedron]"}, "lowest_mixture_of_other_formulas": [{"formula": "ZrZnAl2", "space_group": "P4/mmm", "share_of_atoms": 0.4, "formation_energy_eV_per_atom": -0.516, "structure_is_from": "the Materials Project"}, {"formula": "Zr2Zn3Ga3", "space_group": "Pmmm", "share_of_atoms": 0.4, "formation_energy_eV_per_atom": -0.514, "structure_is_from": "the Materials Project"}, {"formula": "ZrGa2Al", "space_group": "I4/mmm", "share_of_atoms": 0.2, "formation_energy_eV_per_atom": -0.557, "structure_is_from": "our own calculations"}], "energy_above_that_mixture_meV_per_atom": -1}, "notes_on_the_results": {"notes": ["The formation energy is relative to ω-Zr (lower in r²SCAN than its usual form), hcp Zn, α-Ga and fcc Al.", "The relaxed crystal is itself among the listed phases, one from Alexandria.", "No lower state came from starting with parallel spins."]}, "run_times": {"relaxation_and_ground_state": ["The learned potential PET-MAD, first guess at the structure, which DFT may not use (4 atoms): 14 s on 4 vCPUs (Intel Xeon).", "r²SCAN single point, 4 runs (4 atoms): from 7 s (128 k-points, spin-polarised) to 10 s (432 k-points, spin-polarised, light settings) on 4 vCPUs (AMD EPYC), summing to 32 s.", "r²SCAN relaxation (4 atoms, 588 k-points, 5 steps): 14 s on 4 vCPUs (AMD EPYC).", "r²SCAN relaxation (4 atoms, 3,168 k-points, 4 steps): 15 s on 16 vCPUs (AMD EPYC).", "r²SCAN single point with band energies (4 atoms, 640 k-points, bands at 530 k-points): 9 s on 4 vCPUs (AMD EPYC).", "Together these used 8.6 vCPU-minutes."]}}